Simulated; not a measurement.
{"formula": "Ba4SrF10", "space_group": "I4/m", "property": "relaxed structure and formation energy", "method": {"name": "r²SCAN", "program": "dft", "known_error": "On oxides and halides in our tests, it missed measured formation enthalpies by 0.07 eV per atom and volumes by 1% on average. Its competing phases and elements may have used one too. Put on one zero, their energies agreed within 0.13 meV per atom in nine of ten, but about one magnetic run in fifty ended in another state."}, "notes": ["A learned potential took the relaxation's first steps, and DFT finished it. No distortion of lower symmetry was looked for, except any that an order of spins or orbitals brings, so the crystal may be unstable against one.", "The hull is built from a list of measured and predicted phases of these elements, in the same method. Most of those were relaxed by a learned potential and then loosely by DFT, which in a few left the potential's cell as it was.", "A label such as F1 counts that element's sites, in the structure's order.", "The formation energy is relative to bcc Ba, fcc Sr (ferromagnetic in r²SCAN, unlike the real metal; the moments lower that metal by about 8 meV per Sr atom) and F₂ molecules.", "Our list of phases has no other structure of this formula, so none was compared.", "The gap of a halide in r²SCAN is typically 25 to 35% too narrow, by our tests."], "values": {"formation_energy_eV_per_atom": -4.187, "energy_above_hull_meV_per_atom": 8, "cohesive_energy_eV_per_atom": 5.44, "band_gap_eV": 7.39, "gap_is_direct": false, "least_direct_gap_eV": 7.46, "density_g_per_cm3": 4.81, "volume_Å3_per_atom": 19.05, "magnetic_order": "none", "dimensions_of_bonding": 3, "is_polar": false, "nearest_neighbours_Å": {"Sr–F": 2.55, "Ba–F": 2.66}, "neighbours": {"Ba": "8 F (2 at 2.66, 2 at 2.67 and 4 at 2.68 Å) [BaF₈ cube]", "Sr": "8 F at 2.55 Å [SrF₈ cube]", "F1": "4 Ba at 2.67 Å", "F2": "1 Sr at 2.55 Å and 3 Ba (1 at 2.66 and 2 at 2.68 Å)"}, "lowest_mixture_of_other_formulas": [{"formula": "BaF2", "space_group": "Fm-3m", "share_of_atoms": 0.8, "formation_energy_eV_per_atom": -4.183, "structure_is_from": "the Materials Project"}, {"formula": "SrF2", "space_group": "Fm-3m", "share_of_atoms": 0.2, "formation_energy_eV_per_atom": -4.24, "structure_is_from": "the Materials Project"}], "energy_above_that_mixture_meV_per_atom": 8}, "structure": {"cell": {"a": 9.664, "c": 6.119}, "sites": [["Ba", "8h", 0.2024, 0.3991, 0], ["Sr", "2a", 0, 0, 0], ["F", "4d", 0, 0.5, 0.25], ["F", "16i", 0.0967, 0.1931, 0.2406]], "relaxed_in": "r²SCAN", "before_relaxation": {"source": "a calculated one from the Alexandria database", "space_group": "I4/m", "cell": {"a": 9.791, "c": 6.196}, "sites": [["Ba", "8h", 0.202, 0.3991, 0], ["Sr", "2a", 0, 0, 0], ["F", "4d", 0, 0.5, 0.25], ["F", "16i", 0.0967, 0.1932, 0.2409]]}}, "notes_on_the_results": {"notes": ["Through its 8 F, Ba shares edges with 9 Ba and 3 Sr. Through its 8 F, Sr shares edges with 12 Ba.", "The relaxed crystal is itself among the listed phases, one from Alexandria.", "No moments survive from a start with parallel spins.", "The band gap is indirect, from a point near k = (0.5, 0, 0) to Γ. The least direct gap lies at Γ. Here k is in the reciprocal axes of the conventional cell."]}, "run_times": {"relaxation_and_ground_state": ["The learned potential PET-MAD, first guess at the structure, which DFT may not use (15 atoms): 13 s on 4 vCPUs (AMD EPYC).", "r²SCAN single point, 2 runs (15 atoms): 15 s (32 k-points, spin-polarised) and 21 s (160 k-points) on 4 vCPUs (AMD EPYC).", "r²SCAN relaxation (15 atoms, 32 k-points, 4 steps): 16 s on 4 vCPUs (AMD EPYC).", "r²SCAN single point with band energies, 3 runs (15 atoms, 32 k-points): from 10 s (bands at 10 k-points) to 29 s (bands at 46 k-points) on 4 vCPUs (AMD EPYC), summing to 52 s.", "Together these used 7.8 vCPU-minutes."]}}